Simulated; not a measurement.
{"formula": "FeRuRh6", "space_group": "P4/mmm", "property": "Bader charges", "method": {"name": "r²SCAN, with Bader's analysis of the density", "program": "our DFT code", "known_error": "In our tests on over 100 crystals, our DFT code's and VASP's mean charges of an element differed by 0.01 e in the median, and by about 0.3 e at most, in perchlorates, where our DFT code's match a calculation with all the electrons."}, "notes": ["Sites are numbered by element in the order of the structure's list, and are given only where an element's atoms differ by 0.05 e or more.", "A Bader charge is not an oxidation state: in a salt it's usually smaller, and in an alloy it also counts how the atoms share the space.", "Our own script averages the atoms' charges, and gives any maximum of the density on a bond between two like atoms of a non-metal or metalloid to those atoms.", "Electrons between the atoms, as in an electride, count as an atom's unless the density has a maximum there.", "The remaining notes are on the crystal's structure and ground state.", "r²SCAN puts the magnetic metals Cr, Fe and Co too low in energy beside many of their compounds, so one that has been made can seem unstable, most of all where that element is among its competing phases.", "r²SCAN can give a metal moments that are too large, or that the real one lacks, and can choose the wrong order."], "structure": {"cell": {"a": 3.779, "c": 7.605}, "sites": [["Fe", "1a", 0, 0, 0], ["Ru", "1b", 0, 0, 0.5], ["Rh", "1c", 0.5, 0.5, 0], ["Rh", "1d", 0.5, 0.5, 0.5], ["Rh", "4i", 0, 0.5, 0.252]], "relaxed_in": "r²SCAN", "starting_structure": "a calculated one from the Alexandria database"}, "values": {"mean_charges_e": {"Fe": 0.77, "Ru": 0.25, "Rh": -0.17}, "charges_of_unlike_sites_e": {"Rh1": -0.27, "Rh2": -0.07, "Rh3": -0.17}, "mean_basin_volumes_Å3": {"Fe": 10.1, "Ru": 13.3, "Rh": 14.2}}, "ground_state": {"method": "r²SCAN", "program": "our DFT code", "energy_above_hull_meV_per_atom": 18, "magnetic_order": "antiferromagnetic"}, "run_times": {"this_property": ["Our DFT code, r²SCAN single point with Bader charges (16 atoms, 400 k-points, spin-polarised): 76 s on 16 vCPUs (Intel Xeon)."]}}